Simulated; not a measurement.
{"formula": "C", "crystal": "diamond", "space_group": "Fd-3m", "property": "how much a point defect lowers the lattice thermal conductivity", "of": {"defect": "Br on C's site", "site": "8a (0.125, 0.125, 0.125)", "charge": 2, "unpaired_electrons": 1, "masses_amu": {"Br": 79.9, "C": 12.0}, "1e20_per_cm3_as_percent_of_the_atoms": 0.056}, "method": {"programs": "VASP 6.6.1, with our own scripts for the relaxations and force constants", "steps": ["The defect's spin and starting structure were taken from a separate search of ours in VASP, among several structures. By that search's energies in r²SCAN, set against HSE06's band edges, this is its stable charge for Fermi levels from 0.38 to 1.6 eV above the valence-band top, in a gap of 5.3 eV.", "The aim was to relax it in r²SCAN in supercells of 64 and 216 sites, and in HSE06 and PBEsol in 64, in a uniform background charge, and to take its force constants from moving the nearby atoms by ±0.02 Å, for its scattering of phonons. The runs have a cutoff of 420 eV and one k-point, away from Γ, but for r²SCAN's relaxation in the small supercell, which has 4 symmetric ones."], "sites_in_the_supercells": {"small": 64, "large": 216}}, "no_result": "Its force constants in r²SCAN, in the small supercell, leave one distortion unstable, but relaxing along that gained under 1 meV. So either its well is too flat for these force constants to resolve, or the single k-point has softened it, and no harmonic scattering rates can be given.", "structure": {"host": {"cell_in_Å": {"r²SCAN": {"a": 3.561}, "HSE06": {"a": 3.543}, "PBEsol": {"a": 3.555}}, "sites_in_r²SCAN": [["C", "8a", 0.125, 0.125, 0.125]], "origin_choice": 2, "starting_structure": "a measured one from the Crystallography Open Database"}}, "notes": ["VASP prints its BRMIX warning once in a charged cell's first, rough run, since that starts from neutral atoms' density. That one is harmless."], "run_times": ["r²SCAN relaxation in VASP, 2 runs (64 atoms): 599 to 620 s each on 32 vCPUs (AMD EPYC).", "r²SCAN relaxation in VASP, 2 runs (64 atoms): 53 to 55 s each on 16 vCPUs (AMD EPYC, Intel Xeon).", "r²SCAN force constants in VASP (64 atoms): 1,705 s on 16 vCPUs (Intel Xeon).", "the change in the force constants, and the supercell's stability: 2 s on 4 vCPUs (Intel Xeon)."]}